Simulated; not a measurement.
{"formula": "Bi", "space_group": "R-3m", "property": "surface energy and work function", "of": {"face": "(0 0 0 1)", "termination": "Bi, with Bi at 1.61 Å beneath it as cut"}, "method": {"name": "r²SCAN+rVV10 on a slab", "program": "dft", "known_error": "In our r²SCAN tests, work functions were 0.2 eV too low on average and up to 0.7 (37 faces of 16 crystals), and five elements' mean surface energies within 21% of measurement; compounds' are untested."}, "notes": ["The surface stress is rough: in our test on one face of a metal, it went from 0.8 to 1.9 N/m with the mesh and the thickness.", "Layers, chains or molecules can stay where the learned potential left them, with forces under the limit, so the outer atoms' moves are unsure.", "The cut breaks only long contacts, 17.0 Bi–Bi (3.55 Å) per nm², for the two new faces together.", "The slab is bare and stoichiometric. A learned potential (PET-OMat) chose its cut and starting positions, from which r²SCAN+rVV10 relaxed it. A reconstruction may have been missed, and no other thickness was tried.", "The values leave out spin–orbit coupling."], "values": {"surface_energy_J_per_m2": 0.31, "work_function_eV": 4.12, "tensile_surface_stress_averaged_over_directions_N_per_m": 1.0, "outer_atoms_move_out_from_slab_middle_A": {"Bi": 0.07}}, "measured": ["The measured work function is 4.34 eV, from the energies of photoelectrons, on a crystalline evaporated film (Apker et al., Physical Review, 1949).", "The measured work function is 4.23 eV, on the (0001) face, (111) in rhombohedral indices, at about 110 K, by two-photon photoemission, on a single crystal (Bronner and Tegeder, Physical Review B, 2013).", "A measured value depends on the face, and on how clean and flat the surface was.", "Measured on Bi (phase not stated): mean surface energy 0.55 J/m² (523 K, approximate value).", "Measured on Bi (phase not stated): mean surface energy 0.5 J/m² (513 K).", "Measured on Bi (phase not stated): mean surface energy 0.501 J/m² (509 to 518 K).", "Measured on Bi (α-As type, R-3m): work function 4.3 eV.", "Measured on Bi (rhombohedral, R-3m): work function 4.2 eV.", "Measured on Bi (R-3m): work function 4.25 eV (photoelectric)."], "structure": {"cell": {"a": 4.52, "c": 12.042}, "sites": [["Bi", "6c", 0, 0, 0.2336]], "relaxed_in": "r²SCAN+rVV10", "starting_structure": "a measured one from the Crystallography Open Database", "slab": {"atoms": 8, "thickness_A": 16.1, "surface_cell": {"a": 4.52, "b": 4.52, "gamma": 120.0}}}, "ground_state": {"method": "r²SCAN+rVV10", "program": "dft", "energy_above_hull_meV_per_atom": 0, "magnetic_order": "none"}, "run_times": {"this_property": ["The learned potential PET-OMat, first guess at the structure, which DFT may not use (2 atoms): 14 s on 4 vCPUs (AMD EPYC).", "The learned potential PET-OMat, screening and relaxations of candidate slabs, 3 runs (at most 112 atoms): from 20 s (1 face) to 66 s (12 faces) on 16 vCPUs (AMD EPYC), summing to 1.9 min.", "r²SCAN+rVV10 relaxation in a fixed cell, 3 runs (64 k-points, cell with vacuum): from 5 s (8 atoms, 6 steps) to 20 s (8 atoms, 5 steps) on 16 vCPUs, summing to 35 s.", "r²SCAN+rVV10 single point, 4 runs: from 13 s (8 atoms, 144 k-points, cell with vacuum) to 34 s (2 atoms, 2,592 k-points) on 4 vCPUs, summing to 99 s.", "r²SCAN+rVV10 single point, 2 runs (144 k-points, cell with vacuum): 9 s (8 atoms) and 11 s (10 atoms) on 16 vCPUs (AMD EPYC).", "Together these used 52 vCPU-minutes.", "These runs were for 3 cuts of its faces together."]}}